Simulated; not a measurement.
{"material": "amorphous Sn₃₀Ga₂₇Zn₂₃In₂₀ oxide", "family": "amorphous oxide semiconductors", "design": {"base": "In", "second": "Zn", "second_percent": 23, "third": "Sn", "third_percent": 30, "fourth": "Ga", "fourth_percent": 27}, "nominal_atomic_percent": {"Ga": 10.65, "In": 7.89, "O": 60.55, "Sn": 11.83, "Zn": 9.07}, "method": "One cell of this glass, which learned potentials quenched from the melt and DFT then relaxed. One cell's values scatter about the glass's. Springs kept the hot anions from pairing. So fast a quench leaves more disorder than a real glass has, and the composition may really crystallise or unmix. VASP then calculated the cells in r²SCAN+rVV10 at one k-point, without spin. A cell counts as relaxed if no force is over 0.15 eV/Å. A learned potential proposes how the ions follow a strain or a field, and directions in which it slides are pinned. That can leave one cell's modulus a fifth too high. The moduli are Voigt's averages, an upper bound. Neighbours are counted within 1.32 times the cation's usual distance to its three nearest anions, and their means are over the cations. The mean bond length averages each kind of bond's median. The formation energy is from the elements' crystals and molecules, whose runs had their own cutoff and k-meshes, with no correction. The electrons' responses are plain r²SCAN's. ε∞ is from our DFT code, by perturbation theory on a 3×3×3 mesh, with the cells as VASP had relaxed them. The ions' part of κ is VASP's, with Born charges from a finite field at one k-point. The spectrum is VASP's, of independent electrons on a 3×3×3 mesh, with the empty bands raised by HSE06's shift. Tauc's line is fitted where α is 30,000 to 200,000 per cm, and no gap is given where it ends well below the cells' lowest transitions. The index is at 633 nm, from our DFT code's ε∞, with that spectrum's dispersion.", "check_against_measurements": {"summary": "Against measurements on dense films and bulk glasses of oxides and oxynitrides, this method's mean error, and its root-mean-square error in a change, were: density 1% low and 5% (45 cases); Young's modulus 18% low and 21% (29 cases); index 1% high and 3% (34 cases); dielectric constant κ 3% low and 37% (76 cases); Tauc gap 13% low and 23% (31 cases, and 1 with no value). Over amorphous materials of all sorts, they were 1% high and 2% for 50 bond lengths, and 1% high and 13% for 53 coordination numbers. No formation energy or thermal conductivity was compared. Those cases had ε∞ from VASP's finite field at one k-point, so the index and κ with our DFT code's ε∞ haven't been compared with measurements.", "properties": {"density": {"bar": "met", "least_change_taken_as_resolved": "12%"}, "Young's modulus": {"bar": "missed, with an error in a change of 21% (23% among films), against a bar of 11% and 64% for predicting no change", "least_change_taken_as_resolved": "26%"}, "refractive index": {"bar": "missed, with an error in a change of 4.1% among films, against a bar of 3.5% and 19% for predicting no change", "least_change_taken_as_resolved": "7%"}, "dielectric constant κ": {"bar": "missed, with an error in a change of 37% (45% among films), against a bar of 15% and 90% for predicting no change", "least_change_taken_as_resolved": "57%"}, "mean bond length": {"bar": "missed, with an error in a change of 2.7% among films, against a bar of 2% and 22% for predicting no change", "least_change_taken_as_resolved": "4%"}, "mean coordination number": {"bar": "missed, with an error in a change of 13% (15% among films), against a bar of 10% and 69% for predicting no change", "least_change_taken_as_resolved": "17%"}}}, "atoms_in_the_cell": {"Ga": 10, "In": 8, "O": 60, "Sn": 12, "Zn": 9}, "density_g_per_cm3": 6.007, "youngs_modulus_gpa": 107.365, "mean_coordination": 5.154, "mean_bond_length_angstrom": 2.038, "formation_energy_ev_per_atom": -1.774, "static_dielectric_constant": 12.718, "refractive_index": 2.054, "bulk_modulus_gpa": 98.573, "shear_modulus_gpa": 40.716, "electronic_dielectric_constant": 4.032, "hse06_gap_between_levels_at_gamma_ev": 2.565, "failures": [], "structure_from_the_learned_potential": {"cubic_cell_side_angstrom": 10.859, "positions_angstrom": {"Ga": [[6.001, 6.764, 4.144], [1.096, 2.756, 8.244], [9.349, 3.479, 6.913], [1.299, 1.999, 0.353], [5.335, 1.747, 3.707], [1.148, 10.857, 3.408], [4.262, 9.612, 4.303], [6.708, 0.424, 10.305], [9.071, 2.125, 9.867], [8.416, 6.086, 1.88]], "In": [[8.823, 6.981, 6.343], [4.161, 8.697, 9.804], [4.128, 6.059, 7.853], [6.406, 3.074, 8.541], [2.603, 5.946, 4.882], [1.209, 7.567, 10.351], [3.291, 7.447, 2.17], [2.42, 4.802, 10.686]], "O": [[2.78, 8.853, 0.629], [7.493, 2.946, 6.776], [9.272, 5.227, 7.369], [10.224, 3.153, 8.647], [5.515, 1.933, 10.124], [2.569, 0.494, 10.428], [8.458, 0.578, 4.894], [9.988, 1.728, 6.51], [2.138, 2.989, 9.76], [4.919, 10.411, 8.692], [4.308, 6.277, 3.614], [0.888, 1.531, 4.453], [0.046, 7.339, 5.821], [10.719, 9.148, 10.348], [4.816, 8.874, 2.632], [6.822, 2.765, 3.659], [7.961, 6.419, 0.056], [2.608, 6.965, 6.662], [5.785, 8.44, 5.043], [9.35, 3.845, 4.999], [0.034, 9.801, 7.579], [5.215, 10.22, 0.39], [1.761, 6.307, 1.225], [9.383, 4.531, 1.912], [8.089, 3.838, 9.758], [5.204, 7.794, 8.157], [3.715, 2.462, 4.395], [5.547, 0.115, 4.543], [2.205, 8.939, 8.731], [1.753, 7.514, 3.677], [10.734, 1.158, 10.337], [7.157, 9.992, 6.666], [5.271, 7.409, 0.338], [0.908, 9.78, 5.088], [7.538, 9.964, 2.567], [9.642, 1.856, 2.496], [1.815, 1.141, 1.929], [10.598, 9.884, 2.711], [4.291, 4.614, 0.632], [1.72, 1.023, 7.897], [4.628, 2.242, 7.582], [10.044, 6.873, 2.606], [7.845, 1.092, 8.83], [1.299, 3.621, 1.332], [0.042, 5.819, 10.154], [5.653, 5.025, 8.962], [8.701, 7.401, 8.428], [3.526, 9.555, 6.043], [7.562, 9.565, 10.673], [2.882, 10.242, 3.247], [4.616, 1.501, 2.018], [6.726, 4.274, 1.372], [8.758, 8.406, 4.766], [7.007, 7.093, 2.536], [8.058, 1.387, 0.519], [1.741, 3.667, 6.806], [4.218, 4.921, 6.094], [1.468, 4.555, 3.825], [7.179, 5.915, 5.253], [2.937, 6.471, 9.555]], "Sn": [[3.486, 10.764, 1.368], [6.002, 5.546, 0.019], [6.431, 8.788, 1.372], [9.116, 5.576, 9.346], [7.357, 9.845, 4.585], [0.936, 10.515, 9.277], [0.375, 5.212, 2.278], [9.753, 2.009, 4.428], [5.303, 9.406, 7.019], [3.515, 3.081, 6.244], [1.506, 8.603, 6.709], [10.689, 8.27, 3.984]], "Zn": [[9.087, 0.108, 1.805], [2.068, 2.749, 3.24], [5.243, 2.954, 0.947], [0.582, 0.474, 6.335], [8.062, 2.944, 1.919], [8.082, 0.894, 6.883], [8.937, 8.79, 9.64], [3.864, 1.197, 9.062], [7.309, 4.013, 5.025]]}}, "structure_relaxed_by_dft": {"cubic_cell_side_angstrom": 10.825, "positions_angstrom": {"Ga": [[5.97, 6.749, 4.124], [1.064, 2.768, 8.215], [9.321, 3.491, 6.861], [1.288, 1.988, 0.345], [5.312, 1.738, 3.703], [1.124, 10.792, 3.383], [4.242, 9.569, 4.313], [6.646, 0.421, 10.261], [9.017, 2.145, 9.856], [8.297, 5.914, 1.855]], "In": [[8.762, 6.98, 6.327], [4.15, 8.671, 9.781], [4.119, 6.053, 7.804], [6.373, 3.063, 8.49], [2.574, 5.892, 4.871], [1.214, 7.539, 10.302], [3.276, 7.411, 2.167], [2.457, 4.782, 10.659]], "O": [[2.764, 8.824, 0.634], [7.472, 2.944, 6.733], [9.256, 5.231, 7.327], [10.164, 3.182, 8.651], [5.483, 1.968, 10.106], [2.549, 0.482, 10.391], [8.453, 0.589, 4.894], [9.996, 1.757, 6.502], [2.156, 2.983, 9.71], [4.947, 10.407, 8.704], [4.28, 6.222, 3.598], [0.913, 1.509, 4.447], [0.032, 7.299, 5.826], [10.684, 9.12, 10.333], [4.808, 8.819, 2.642], [6.797, 2.768, 3.602], [7.954, 6.44, 0.027], [2.613, 6.952, 6.625], [5.752, 8.415, 5.058], [9.321, 3.851, 4.929], [0.02, 9.785, 7.554], [5.202, 10.193, 0.42], [1.746, 6.277, 1.215], [9.412, 4.433, 1.765], [8.013, 3.86, 9.74], [5.194, 7.784, 8.131], [3.697, 2.456, 4.382], [5.529, 0.121, 4.562], [2.191, 8.908, 8.702], [1.735, 7.464, 3.663], [10.677, 1.158, 10.296], [7.156, 9.953, 6.669], [5.27, 7.398, 0.33], [0.883, 9.726, 5.06], [7.493, 9.962, 2.582], [9.661, 1.796, 2.472], [1.79, 1.108, 1.917], [10.554, 9.795, 2.666], [4.334, 4.601, 0.632], [1.721, 1.034, 7.873], [4.611, 2.212, 7.539], [9.948, 6.752, 2.664], [7.801, 1.108, 8.804], [1.352, 3.601, 1.329], [0.073, 5.798, 10.063], [5.634, 5.021, 8.896], [8.652, 7.392, 8.394], [3.494, 9.556, 6.062], [7.565, 9.566, 10.686], [2.876, 10.2, 3.244], [4.582, 1.514, 2.013], [6.791, 4.437, 1.455], [8.72, 8.38, 4.748], [7.003, 7.09, 2.546], [7.994, 1.41, 0.532], [1.719, 3.694, 6.781], [4.212, 4.888, 6.064], [1.435, 4.506, 3.827], [7.13, 5.899, 5.26], [2.965, 6.458, 9.533]], "Sn": [[3.467, 10.724, 1.368], [6.008, 5.556, 10.797], [6.429, 8.752, 1.388], [9.097, 5.564, 9.303], [7.34, 9.825, 4.589], [0.923, 10.48, 9.249], [0.369, 5.172, 2.269], [9.753, 2.006, 4.402], [5.291, 9.406, 7.014], [3.481, 3.063, 6.228], [1.485, 8.569, 6.682], [10.632, 8.196, 3.96]], "Zn": [[9.051, 0.069, 1.768], [2.087, 2.724, 3.202], [5.285, 2.966, 0.984], [0.617, 0.481, 6.295], [8.048, 2.899, 1.924], [8.1, 0.878, 6.879], [8.895, 8.754, 9.631], [3.828, 1.23, 9.047], [7.272, 4.008, 4.994]]}}, "run_times": ["r²SCAN response to a field in our DFT code, 4 runs (96 to 99 atoms): 26 to 34 s each on one H100."]}